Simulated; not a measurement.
{"property": "binding energies and charge levels of a defect pair", "host": "zinc-blende CdTe", "formula": "CdTe", "space_group": "F-43m", "defect": "a vacancy of Te next to a vacancy of Te", "symbol": "v_Te–v_Te", "method": "The defects' values and the gaps are calculated by DFT, and not measured. The main ones are the hybrid HSE06's, with r²SCAN's beside them where those were obtained. The program is the DFT code, a plane-wave PAW code, at 420 eV, with one mean-value k-point in each supercell. In every functional the cell is held at r²SCAN's lattice, and the host's sites and the distances between them are r²SCAN's. At each charge r²SCAN relaxed many starts in the small cell (sites, bonds made or broken, spins and random moves), and the best of those in the main cell. HSE06 then relaxed the best few at the charges that might be stable, with further starts where a carrier might settle on one atom. Charged cells have Kumagai and Oba's correction (Phys. Rev. B 89, 195205), by our own code, with the static permittivity. Band edges are the perfect crystal's in the same functional, a hybrid's from a coarse mesh plus r²SCAN's change to a fine one, and they aren't shifted to the measured gap. As a check of the size, r²SCAN's lowest structures were relaxed again in the large cell. There is no spin–orbit coupling, dispersion term or vibrational energy. Each run's spin is collinear and fixed. Open shells with no net spin were tried only on dangling bonds in a covalent crystal, or where some moments had turned over by themselves. Holes on separate anions were mostly tried only with parallel spins, so their net spin is undecided.", "known_error": "Against 60 measured levels of pairs, most of them in Si and none a deep one in an oxide, this method's HSE06 missed by 0.09 eV on average and by at most 0.42, so close levels or spins may be in the wrong order, and 14 of the 60 came out metastable or at or beyond a band's edge. Against 18 measured binding energies HSE06 missed by 0.21 eV on average and by at most 0.74, nearly always binding too strongly. Other functionals' values weren't checked against measurements. Levels in wide-gap oxides and nitrides are probably less sure, since they move with the share of exact exchange. The large cell moved about 95% of r²SCAN's levels and bindings by 0.09 eV or less, though it tends to move a layered host's further. Searching 61 defects again, with three times the random moves, found a lower state in HSE06 for 5 of them, by 0.2 to 0.5 eV, and at 7 of 183 stable charges.", "definitions": "The two parts are nearest neighbours of their kinds of site, and an interstitial lies beside its partner or on an atom beside it. A binding energy is the separate parts' energy less the pair's, so it's positive where they attract. At a fixed charge the parts share it in the cheapest way that their counted states allow, which may leave a hole (h⁺) or an electron (e⁻) to the crystal. At a given Fermi level each has its own stable charge, and electrons come and go at that level. A neutral defect is the lowest of its neutral state and its charged ones with their carriers given to the crystal, at the band's edge or self-trapped. Each charge has the lowest sites, shape and spin that were found for it, so a level may join states on unlike sites. Levels are thermodynamic. Stable charges, structures and unlabelled values are HSE06's. A level at or just beyond an edge is of a localised state, and may lie inside the real gap, above all where HSE06's is too narrow. Another functional's values are for the same charges, from its own valence band, and may lie outside its own gap. They're left out where no such state was obtained in it, or its lowest isn't counted. A state isn't counted if a carrier has over 30% of its weight spread on the far half of the atoms, so shallow, hydrogen-like levels are missing, and such a donor or acceptor shows as charged across the gap. Nor is one in which the host breaks down at an extreme charge, by joining its anions with more holes than the parts bring or by further atoms leaving their sites, though most that have a milder charge's shape do count, as do most pairs with v_O at +2. Such states weren't searched in full. A state's energy is its cell's less the perfect cell's, with its electrons exchanged at the valence band's top and no reservoir for its atoms. Its nearest atoms are in Å from its middle. An atom's moment is the spin in its share of the cell, which can be a neighbour's dangling bond's. A small v is a vacancy.", "notes_with_values_in_HSE06_unless_they_name_another_method": ["Some of these results are doubtful; see the notes after them."], "band_gap_eV": {"HSE06": 1.51, "r2SCAN": 1.17}, "binding_energies": {"at_fixed_charge": [{"reaction": "v_Te(+2) + v_Te(+2) → v_Te–v_Te(+4)", "binding_eV": {"HSE06": -1.11, "r2SCAN": -1.0, "r2SCAN_in_the_large_cell": -1.04}}, {"reaction": "v_Te(0) + v_Te(+2) → v_Te–v_Te(+2)", "binding_eV": {"HSE06": 0.42, "r2SCAN": 0.41, "r2SCAN_in_the_large_cell": 0.4}}, {"reaction": "v_Te(0) + v_Te(0) → v_Te–v_Te(0)", "binding_eV": {"HSE06": 0.48, "r2SCAN": 0.44, "r2SCAN_in_the_large_cell": 0.43}}], "by_fermi_level_in_HSE06": [{"fermi_level": "the valence band's top", "reaction": "v_Te(+2) + v_Te(+2) → v_Te–v_Te(+4)", "binding_eV": {"HSE06": -1.11}}, {"fermi_level": "mid-gap", "reaction": "v_Te(+2) + v_Te(+2) + 2 e⁻ → v_Te–v_Te(+2)", "binding_eV": {"HSE06": -0.33}}, {"fermi_level": "the conduction band's bottom", "reaction": "v_Te(0) + v_Te(0) → v_Te–v_Te(0)", "binding_eV": {"HSE06": 0.48}}], "between_neutral_defects_in_HSE06": {"binding_eV": {"HSE06": 0.48}, "with_their_carriers_in_the_crystal": []}}, "stable_charges_in_HSE06": [4, 2, 0], "charge_transition_levels": [{"transition": "(+4/+2)", "above_valence_band_eV": {"HSE06": 0.36, "r2SCAN": 0.07, "r2SCAN_in_the_large_cell": 0.06}, "below_conduction_band_in_HSE06_eV": 1.15}, {"transition": "(+2/0)", "above_valence_band_eV": {"HSE06": 1.11, "r2SCAN": 0.77, "r2SCAN_in_the_large_cell": 0.76}, "below_conduction_band_in_HSE06_eV": 0.41}], "levels_of_metastable_charges_between": [{"transition": "(+4/+3)", "above_valence_band_eV": {"HSE06": 0.63, "r2SCAN": 0.32}, "below_conduction_band_in_HSE06_eV": 0.89}, {"transition": "(+3/+2)", "above_valence_band_eV": {"HSE06": 0.1, "r2SCAN": -0.17}, "below_conduction_band_in_HSE06_eV": 1.41}, {"transition": "(+2/+1)", "above_valence_band_eV": {"HSE06": 1.39, "r2SCAN": 0.96}, "below_conduction_band_in_HSE06_eV": 0.12}, {"transition": "(+1/0)", "above_valence_band_eV": {"HSE06": 0.82, "r2SCAN": 0.57}, "below_conduction_band_in_HSE06_eV": 0.69}], "parts_alone": {"v_Te": {"stable_charges_in_HSE06": [2, 0], "charge_transition_levels": [{"transition": "(+2/0)", "above_valence_band_eV": {"HSE06": 1.13, "r2SCAN": 0.78, "r2SCAN_in_the_large_cell": 0.78}, "below_conduction_band_in_HSE06_eV": 0.38}], "levels_of_metastable_charges_between": [{"transition": "(+1/0)", "above_valence_band_eV": {"HSE06": 0.62, "r2SCAN": 0.27, "r2SCAN_in_the_large_cell": 0.27}, "below_conduction_band_in_HSE06_eV": 0.89}]}}, "states": [{"method": "HSE06", "charge": 4, "stable_for_fermi_levels_eV": [0.0, 0.36], "net_spin_μB": 0, "structure": "One Cd lies between the sites, with 2 Te at 2.64 Å. A 4-fold site of Te is empty, 3.77 Å from the Cd. A 4-fold site of Cd is empty, 1.32 Å from the Cd. A 4-fold site of Te is empty, 3.75 Å from the Cd.", "energy_eV": {"HSE06": 13971.037}, "of_which_Kumagai_Oba_correction_eV": 1.009, "nearest_atoms": ["Cd 0.01 -0.01 1.81", "Te -1.84 -1.84 2.26", "Te 1.84 1.84 2.26", "Cd 3.69 -3.69 0.91", "Cd -3.70 3.70 0.91", "Cd 3.73 0.39 -3.21", "Cd -0.40 -3.73 -3.21", "Cd 0.39 3.74 -3.21", "Cd -3.74 -0.39 -3.21", "Cd 3.37 0.01 3.92", "Cd -0.01 -3.37 3.92"]}, {"method": "HSE06", "charge": 3, "stable_for_fermi_levels_eV": null, "net_spin_μB": 1, "structure": "One Cd lies between the sites, with 2 Te at 2.86 Å and 1 Cd at 3.16 Å. A 4-fold site of Te is empty, 4.39 Å from the Cd. A 4-fold site of Cd is empty, 1.58 Å from the Cd. A 4-fold site of Te is empty, 2.38 Å from the Cd. Its largest moments, in μB, are 0.39 on Cd and 0.15 on Cd.", "energy_eV": {"HSE06": 13971.664}, "of_which_Kumagai_Oba_correction_eV": 0.466}, {"method": "HSE06", "charge": 2, "stable_for_fermi_levels_eV": [0.36, 1.11], "net_spin_μB": 0, "structure": "One Cd lies between the sites, with 1 Cd at 2.77 Å and 2 Te at 3.01 Å. A 4-fold site of Te is empty, 1.84 Å from the Cd. A 4-fold site of Te is empty, 4.20 Å from the Cd. A 4-fold site of Cd is empty, 1.54 Å from the Cd.", "energy_eV": {"HSE06": 13971.765}, "of_which_Kumagai_Oba_correction_eV": 0.13, "nearest_atoms": ["Cd 0.84 -0.82 0.82", "Cd 0.71 -2.78 2.78", "Te 2.31 -1.29 -1.77", "Te 2.31 1.77 1.29", "Cd -2.74 -3.42 -0.60", "Cd -2.74 0.60 3.42", "Cd 1.22 3.96 -3.96", "Cd -2.82 4.01 0.14", "Cd -2.82 -0.14 -4.01"], "next_state_found": {"method": "HSE06", "higher_by_eV": {"HSE06": 0.17}, "net_spin_μB": 0, "structure": "One Cd lies between the sites, with 2 Te at 3.16 Å and 2 Cd at 3.25 Å. A 4-fold site of Te is empty, 1.40 Å from the Cd. A 4-fold site of Te is empty, 3.65 Å from the Cd. A 4-fold site of Cd is empty, 1.44 Å from the Cd."}}, {"method": "HSE06", "charge": 1, "stable_for_fermi_levels_eV": null, "net_spin_μB": 1, "structure": "One Cd lies between the sites, with 3 Cd at 2.99 to 3.36 Å and 2 Te at 3.04 Å. A 4-fold site of Te is empty, 1.66 Å from the Cd. A 4-fold site of Te is empty, 4.22 Å from the Cd. A 4-fold site of Cd is empty, 1.63 Å from the Cd. Of the host's other atoms, these have drawn together: Cd–Cd from 4.64 to 3.09 Å. Its largest moments, in μB, are 0.20 on Cd, 0.14 on Cd, 0.12 on Cd and 0.12 on Cd.", "energy_eV": {"HSE06": 13973.155}, "of_which_Kumagai_Oba_correction_eV": -0.023}, {"method": "HSE06", "charge": 0, "stable_for_fermi_levels_eV": [1.11, 1.51], "net_spin_μB": 0, "structure": "One Cd lies between the sites, with 1 Cd at 2.77 Å and 2 Te at 2.99 Å. A 4-fold site of Te is empty, 4.16 Å from the Cd. A 4-fold site of Te is empty, 1.90 Å from the Cd. A 4-fold site of Cd is empty, 1.48 Å from the Cd. Of the host's other atoms, these have drawn together: Cd–Cd from 4.64 to 2.84 Å.", "energy_eV": {"HSE06": 13973.978}, "of_which_Kumagai_Oba_correction_eV": 0, "nearest_atoms": ["Cd -0.78 -0.87 -0.79", "Cd 0.95 2.19 2.95", "Cd 2.95 2.20 0.94", "Cd -2.74 -0.68 -2.74", "Te -1.33 -2.33 1.76", "Te 1.76 -2.33 -1.33", "Cd 3.88 -1.11 3.88", "Cd -3.34 2.83 0.62", "Cd 0.62 2.83 -3.34"], "next_state_found": {"method": "HSE06", "higher_by_eV": {"HSE06": 0.1}, "net_spin_μB": 0, "structure": "One Cd lies between the sites, with 1 Cd at 2.82 Å and 3 Te at 2.99 to 3.30 Å. One Cd lies between the sites, with 1 Cd at 2.86 Å and 2 Te at 2.98 to 3.10 Å. A 4-fold site of Cd is empty, 1.06 Å from the Cd and 5.09 Å from the Cd. A 4-fold site of Te is empty, 5.41 Å from the Cd and 1.74 Å from the Cd. A 4-fold site of Te is empty, 1.96 Å from the Cd and 3.56 Å from the Cd. A 4-fold site of Cd is empty, 4.10 Å from the Cd and 1.19 Å from the Cd. Those two atoms are 4.74 Å apart."}}], "search": {"charges_tried": [-2, -1, 0, 1, 2, 3, 4, 5, 6], "r2SCAN_relaxations_in_the_small_cell": 322, "r2SCAN_relaxations_in_the_main_cell": 46, "HSE06_relaxations": 21}, "host_crystal": {"lattice": "relaxed in r²SCAN", "primitive_cell_Å": ["3.2787 -3.2787 0.0000", "-3.2787 0.0000 -3.2787", "3.2787 3.2787 0.0000"], "atoms_Å": ["Cd 0.0000 0.0000 0.0000", "Te 1.6394 -1.6394 -1.6393"], "static_permittivity_in_r2SCAN_xx_yy_zz": [10.7, 10.7, 10.7], "supercells": {"small": {"atoms": 64, "nearest_image_Å": 13.1}, "main": {"atoms": 216, "nearest_image_Å": 19.7, "matrix": [[-3, -6, -3], [-3, 0, 3], [-3, 0, -3]], "k_point": [0.23, -0.23, -0.25]}, "large": {"atoms": 304, "nearest_image_Å": 24.1}}}, "notes_on_the_results": {"notes_with_values_in_HSE06_unless_they_name_another_method": ["No state of v_Te–v_Te(+5) was found, as each relaxation that ended had changed it into other defects or distorted the whole cell."]}, "run_times": ["search of many r²SCAN relaxations, four at a time, in the small cell, 12 runs (62 to 63 atoms): 1,165 to 6,130 s each on 16 vCPUs (AMD EPYC).", "r²SCAN relaxation, in the main cell, 47 runs: 7 to 68 s each on one H100.", "HSE06 band edges, in the primitive cell (2 atoms): 16 s on 32 vCPUs (AMD EPYC).", "r²SCAN band edges, in the primitive cell, 2 runs (2 atoms): 8 to 29 s each on 32 vCPUs (AMD EPYC).", "HSE06 relaxation, in the main cell, 22 runs: 29 to 130 s each on one H100.", "r²SCAN relaxation, in the large cell, 4 runs: 12 to 19 s each on one H100."]}